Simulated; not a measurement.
{"formula": "Rb2Gd2Te3S", "space_group": "P3m1", "property": "relaxed structure and formation energy", "method": {"name": "r²SCAN+rVV10", "program": "dft"}, "notes": ["A learned potential took the relaxation's first steps, and DFT finished it. No distortion of lower symmetry was looked for, except any that an order of spins or orbitals brings, so the crystal may be unstable against one.", "The values with spin–orbit coupling rest on a further run, with no atom moved and the spins started along c. All the others leave it out.", "The hull is built from a list of measured and predicted phases of these elements, in the same method. Most of those were relaxed by a learned potential and then loosely by DFT, which in a few left the potential's cell as it was.", "A label such as Rb1 counts that element's sites, in the structure's order.", "Our list of phases has no other structure of this formula, so none was compared.", "Its gap is called direct or indirect in the zone of the magnetic cell, which is twice as large as the crystal's primitive cell and folds its bands.", "The gap in r²SCAN+rVV10 is typically 20 to 30% too narrow, by our tests.", "With spin–orbit coupling a gap in r²SCAN+rVV10 is usually too narrow, so it needn't be nearer the real one than the gap without.", "r²SCAN+rVV10 can choose the wrong magnetic order, or give one to a crystal that really has none."], "caution": "Some of these results are doubtful; see the notes after them.", "structure": {"cell": {"a": 4.394, "c": 16.581}, "sites": [["Rb", "1a", 0, 0, 0], ["Rb", "1b", "1/3", "2/3", 0.4789], ["Gd", "1c", "2/3", "1/3", 0.2176], ["Gd", "1c", "2/3", "1/3", 0.7397], ["Te", "1a", 0, 0, 0.3262], ["Te", "1a", 0, 0, 0.6329], ["Te", "1b", "1/3", "2/3", 0.8469], ["S", "1b", "1/3", "2/3", 0.1374]], "relaxed_in": "r²SCAN+rVV10", "before_relaxation": {"source": "a calculated one from the Open Quantum Materials Database", "space_group": "P3m1", "cell": {"a": 4.422, "c": 16.807}, "sites": [["Rb", "1a", 0, 0, 0], ["Rb", "1b", "1/3", "2/3", 0.4788], ["Gd", "1c", "2/3", "1/3", 0.2181], ["Gd", "1c", "2/3", "1/3", 0.7392], ["Te", "1a", 0, 0, 0.3258], ["Te", "1a", 0, 0, 0.6334], ["Te", "1b", "1/3", "2/3", 0.8454], ["S", "1b", "1/3", "2/3", 0.1393]]}}, "values": {"formation_energy_eV_per_atom": -1.729, "energy_above_hull_meV_per_atom": 30, "cohesive_energy_eV_per_atom": 4.33, "band_gap_eV": 1.49, "gap_is_direct": true, "least_direct_gap_eV": 1.49, "density_g_per_cm3": 5.39, "volume_Å3_per_atom": 34.65, "magnetic_order": "antiferromagnetic", "kind_of_order_is_decided_in_this_method": false, "net_moment_μB_per_formula_unit": 0.0, "formation_energy_with_spin_orbit_eV_per_atom": -1.725, "band_gap_with_spin_orbit_eV": 1.23, "dimensions_of_bonding": 3, "is_polar": true, "nearest_neighbours_Å": {"Gd–S": 2.86, "Gd–Te": 3.09, "Rb–S": 3.41, "Rb–Te": 3.58}, "neighbours": {"Rb1": "3 S at 3.41 Å and 3 Te at 3.59 Å [RbS₃Te₃ trigonal prism]", "Rb2": "6 Te (3 at 3.58 and 3 at 3.60 Å) [RbTe₆ trigonal prism]", "Gd1": "3 S at 2.86 Å and 3 Te at 3.11 Å [GdS₃Te₃ octahedron, angles 85 to 100°]", "Gd2": "6 Te (3 at 3.09 and 3 at 3.10 Å) [GdTe₆ octahedron]", "Te1, Te2 and Te3": "3 Gd at 3.09 to 3.11 Å and 3 Rb at 3.58 to 3.60 Å", "S": "3 Gd at 2.86 Å and 3 Rb at 3.41 Å"}, "lowest_mixture_of_other_formulas": [{"formula": "RbGdTe2", "space_group": "R-3m", "share_of_atoms": 0.75, "formation_energy_eV_per_atom": -1.633, "structure_is_by_analogy": true}, {"formula": "RbGdS2", "space_group": "R-3m", "share_of_atoms": 0.25, "formation_energy_eV_per_atom": -2.139, "structure_is_from": "the Materials Project"}], "energy_above_that_mixture_meV_per_atom": 30}, "notes_on_the_results": {"notes": ["Through its 3 Te and 3 S, Gd1 shares edges with 6 Gd. Through its 6 Te, Gd2 shares edges with 6 Gd. That count leaves out Rb.", "The formation energy is relative to bcc Rb, ferromagnetic hcp Gd, trigonal Te and orthorhombic S₈.", "The magnetic order is undecided, since the lowest states are too close to rank with confidence.", "The gap depends on the order: in r²SCAN+rVV10 and on the same k-points, another state, with a net moment of 7.0 μB per formula unit, has a gap that is 0.28 eV narrower."], "on_the_method": {"known_error": "On compounds with a large volume per atom in our tests, it missed measured formation enthalpies by 0.06 eV per atom and volumes by 1.7% on average. Its competing phases and elements may have used any of our builds. Put on one zero, their energies agreed within 0.13 meV per atom in nine of ten, but about one magnetic run in fifty ended in another state."}}, "run_times": {"relaxation_and_ground_state": ["The learned potential PET-OMat, first guess at the structure, which DFT may not use (8 atoms): 7 s on 4 vCPUs (AMD EPYC).", "r²SCAN+rVV10 single point, 10 runs (spin-polarised): from 15 s (8 atoms, 50 k-points, light settings) to 36 s (16 atoms, 18 k-points, light settings) on 4 vCPUs (Intel Xeon), summing to 3.6 min.", "r²SCAN+rVV10 single point, 9 runs (spin-polarised): from 18 s (32 atoms, 24 k-points, light settings) to 63 s (16 atoms, 144 k-points) on 16 vCPUs, summing to 4.8 min.", "r²SCAN+rVV10 relaxation (8 atoms, 36 k-points, spin-polarised, 5 steps): 27 s on 4 vCPUs (Intel Xeon).", "r²SCAN+rVV10 single point with band energies, 3 runs (16 atoms, spin-polarised): from 8 s (12 k-points, bands at 11 k-points) to 2.2 min (144 k-points, bands at 44 k-points) on 16 vCPUs, summing to 4.1 min.", "r²SCAN+rVV10+SOC single point with band energies, 2 runs (16 atoms, 12 k-points): 42 s (bands at 11 k-points) and 58 s (with a search for the band edges over many further k-points) on 16 vCPUs (Intel Xeon).", "Together these used 3.1 vCPU-hours."]}}